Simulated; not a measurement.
{"series": "Ions by the loss of Cl from ZrCl4L (L neutral), in the gas", "what_changes": "the ligand L", "about": "These values are gathered from the members' own records, and the series may have further members that aren't given here. A pair of members is compared in the methods that have both. The methods disagree on it if two put it in opposite orders, each by more than any stated margin, and it's otherwise too close to tell if one is within that margin. Signs are counted likewise. A percentage is null where the mean size is within the margin. Agreement between methods doesn't show that they're right.", "quantities": [{"quantity": "the threshold at 0 K of dissociative attachment, with the electron on what is lost, in eV"}, {"quantity": "the threshold at 0 K of dissociative ionisation, in eV", "methods_and_checks": ["A threshold is the least energy that an electron has to bring for the parts at rest, with no barrier or resonance calculated, and a negative one means that the step gives out energy. Single points in PySCF, in a triple-zeta basis with diffuse functions (quadruple zeta for CCSD(T)), on ωB97X-D3(BJ) structures, with a shared spin–orbit shift and, unless the value is vertical, zero-point energy. A member may never have been made. Each ion has the lowest form that any start reached. Other isomers weren't searched for, and may lie lower. The check that follows covers only the members that are marked as within it. On 16 measured thresholds of dissociative ionisation (of halomethanes, three hydrides and three carbonyls), ωB97M-V is off by a mean of 0.25 eV (2.1%), which passes the limit of 3% that was set beforehand, as do its trends."], "members": [{"member": "e⁻ + ZrCl4(C2H4) → ZrCl3(C2H4)⁺ + Cl + 2 e⁻ (L = C2H4, ethylene)", "ωB97M-V": 11.21, "PBE0-D3(BJ)": 11.15, "r²SCAN-D4": 11.19, "B2GP-PLYP-D3(BJ)": 11.19, "CCSD(T)": 11.21}, {"member": "e⁻ + ZrCl4(CO) → ZrCl3(CO)⁺ + Cl + 2 e⁻ (L = CO, carbonyl)", "ωB97M-V": 11.76, "PBE0-D3(BJ)": 11.7, "r²SCAN-D4": 11.75, "B2GP-PLYP-D3(BJ)": 11.72, "CCSD(T)": 11.73}, {"member": "e⁻ + ZrCl4(PH3) → ZrCl3(PH3)⁺ + Cl + 2 e⁻ (L = PH3, phosphine)", "ωB97M-V": 11.17, "PBE0-D3(BJ)": 11.09, "r²SCAN-D4": 11.14, "B2GP-PLYP-D3(BJ)": 11.13, "CCSD(T)": 11.14}, {"member": "e⁻ + ZrCl4(PMe3) → ZrCl3(PMe3)⁺ + Cl + 2 e⁻ (L = PMe3, trimethylphosphine)", "ωB97M-V": 10.6, "PBE0-D3(BJ)": 10.47, "r²SCAN-D4": 10.52, "B2GP-PLYP-D3(BJ)": 10.55}, {"member": "e⁻ + ZrCl4(AsH3) → ZrCl3(AsH3)⁺ + Cl + 2 e⁻ (L = AsH3, arsine)", "ωB97M-V": 11.2, "PBE0-D3(BJ)": 11.13, "r²SCAN-D4": 11.19, "B2GP-PLYP-D3(BJ)": 11.17, "CCSD(T)": 11.16}, {"member": "e⁻ + ZrCl4(NH3) → ZrCl3(NH3)⁺ + Cl + 2 e⁻ (L = NH3, ammine)", "ωB97M-V": 11.0, "PBE0-D3(BJ)": 10.92, "r²SCAN-D4": 10.98, "B2GP-PLYP-D3(BJ)": 10.99, "CCSD(T)": 11.0}, {"member": "e⁻ + ZrCl4(NHMe2) → ZrCl3(NHMe2)⁺ + Cl + 2 e⁻ (L = NHMe2, dimethylamine)", "ωB97M-V": 10.68, "PBE0-D3(BJ)": 10.57, "r²SCAN-D4": 10.63, "B2GP-PLYP-D3(BJ)": 10.64}, {"member": "e⁻ + ZrCl4(NMe3) → ZrCl3(NMe3)⁺ + Cl + 2 e⁻ (L = NMe3, trimethylamine)", "ωB97M-V": 10.49, "PBE0-D3(BJ)": 10.37, "r²SCAN-D4": 10.42, "B2GP-PLYP-D3(BJ)": 10.43}, {"member": "e⁻ + ZrCl4(py) → ZrCl3(py)⁺ + Cl + 2 e⁻ (L = py, pyridine)", "ωB97M-V": 10.38, "PBE0-D3(BJ)": 10.28, "r²SCAN-D4": 10.34, "B2GP-PLYP-D3(BJ)": 10.34}, {"member": "e⁻ + ZrCl4(NCMe) → ZrCl3(NCMe)⁺ + Cl + 2 e⁻ (L = NCMe, acetonitrile)", "ωB97M-V": 10.56, "PBE0-D3(BJ)": 10.47, "r²SCAN-D4": 10.52, "B2GP-PLYP-D3(BJ)": 10.56, "CCSD(T)": 10.59}, {"member": "e⁻ + ZrCl4(OH2) → ZrCl3(OH2)⁺ + Cl + 2 e⁻ (L = OH2, aqua)", "ωB97M-V": 11.17, "PBE0-D3(BJ)": 11.11, "r²SCAN-D4": 11.17, "B2GP-PLYP-D3(BJ)": 11.16, "CCSD(T)": 11.17}, {"member": "e⁻ + ZrCl4(OMe2) → ZrCl3(OMe2)⁺ + Cl + 2 e⁻ (L = OMe2, dimethyl ether)", "ωB97M-V": 10.69, "PBE0-D3(BJ)": 10.61, "r²SCAN-D4": 10.67, "B2GP-PLYP-D3(BJ)": 10.64}, {"member": "e⁻ + ZrCl4(thf) → ZrCl3(thf)⁺ + Cl + 2 e⁻ (L = thf, tetrahydrofuran)", "ωB97M-V": 10.52, "PBE0-D3(BJ)": 10.42, "r²SCAN-D4": 10.47, "B2GP-PLYP-D3(BJ)": 10.47}, {"member": "e⁻ + ZrCl4(SMe2) → ZrCl3(SMe2)⁺ + Cl + 2 e⁻ (L = SMe2, dimethyl sulfide)", "ωB97M-V": 10.87, "PBE0-D3(BJ)": 10.76, "r²SCAN-D4": 10.81, "B2GP-PLYP-D3(BJ)": 10.83}], "agreement": {"margin": 0.05, "all methods": {"on_each_member's_sign": {"agree": 14, "disagree": 0}, "on_each_pair's_order": {"agree": 80, "disagree": 0, "too_close_to_tell": 11}}, "PBE0-D3(BJ) against ωB97M-V": {"on_each_member's_sign": {"agree": 14, "disagree": 0}, "on_each_pair's_order": {"agree": 80, "disagree": 0, "too_close_to_tell": 11}, "mean_difference": -0.0893, "mean_absolute_difference_as_percent_of_the_mean_size": 0.8, "mean_absolute_difference_in_changes_between_members_as_percent_of_their_mean_size": 6.1}, "r²SCAN-D4 against ωB97M-V": {"on_each_member's_sign": {"agree": 14, "disagree": 0}, "on_each_pair's_order": {"agree": 80, "disagree": 0, "too_close_to_tell": 11}, "mean_difference": -0.0357, "mean_absolute_difference_as_percent_of_the_mean_size": 0.3, "mean_absolute_difference_in_changes_between_members_as_percent_of_their_mean_size": 6.4}, "B2GP-PLYP-D3(BJ) against ωB97M-V": {"on_each_member's_sign": {"agree": 14, "disagree": 0}, "on_each_pair's_order": {"agree": 81, "disagree": 0, "too_close_to_tell": 10}, "mean_difference": -0.0343, "mean_absolute_difference_as_percent_of_the_mean_size": 0.3, "mean_absolute_difference_in_changes_between_members_as_percent_of_their_mean_size": 4.6}, "CCSD(T) against ωB97M-V": {"on_each_member's_sign": {"agree": 7, "disagree": 0}, "on_each_pair's_order": {"agree": 15, "disagree": 0, "too_close_to_tell": 6}, "mean_difference": -0.01, "mean_absolute_difference_as_percent_of_the_mean_size": 0.2, "mean_absolute_difference_in_changes_between_members_as_percent_of_their_mean_size": 7.4}}}, {"quantity": "the threshold at 0 K of dissociative attachment, with the electron on what remains, in eV"}]}